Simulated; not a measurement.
{"formula": "LaY2Pd4Ga2", "space_group": "C2/m", "property": "plasma frequency and Fermi velocity", "method": {"name": "r²SCAN", "program": "The DFT code and BoltzTraP2 26.3.1", "known_error": "In our tests on 28 metals, its plasma frequencies missed the measured ones by 13% in the median and were mostly too high, most of all in the magnets Fe and FeSn, at 1.7 and 2.6 times the measured."}, "notes": ["BoltzTraP2 interpolated the bands from 2101 irreducible k-points. The sums over the Fermi surface are at 300 K, without spin–orbit coupling. The plasma frequency is Drude's, unscreened. All electrons are taken to have one mean free path λ, which isn't calculated. Correlations that make electrons heavier are left out."], "structure": {"cell": {"a": 10.163, "b": 4.353, "c": 8.553, "beta": 97.46}, "sites": [["La", "2a", 0, 0, 0], ["Y", "4i", 0.3767, 0, 0.6122], ["Pd", "4i", 0.0886, 0, 0.6328], ["Pd", "4i", 0.2801, 0, 0.9095], ["Ga", "4i", 0.3155, 0, 0.2252]], "relaxed_in": "r²SCAN", "starting_structure": "a calculated one from the Open Quantum Materials Database"}, "values": {"plasma_frequency_eV": 3.63, "rms_fermi_velocity_1e5_m_per_s": 4.08, "resistivity_times_mean_free_path_1e-16_ohm_m2": 17.1, "lowest_plasma_frequency_eV": 2.83, "highest_plasma_frequency_eV": 4.72, "resistivity_times_mean_free_path_along_best_axis_1e-16_ohm_m2": 11.6, "resistivity_times_mean_free_path_along_worst_axis_1e-16_ohm_m2": 23.1}, "ground_state": {"method": "r²SCAN", "program": "dft", "energy_above_hull_meV_per_atom": 48, "magnetic_order": "none"}, "notes_on_the_results": {"notes": ["The plasma frequency is 4.72 eV along b, 3.03 at 20° from [101] and 2.83 at 10° from [10−1], with a root mean square of 3.63. On their own k-mesh, these sums have 0.63 states per eV and atom at the Fermi level.", "The resistivity times λ is 11.6 × 10⁻¹⁶ Ω m² along b, 21.7 at 5° from [101] and 23.1 at 5° from [10−1], with a harmonic mean of 17.1."]}, "run_times": {"this_property": ["r²SCAN single point with band energies, 8 runs (9 atoms, 240 k-points): from 16 s (bands at 124 k-points) to 30 s (bands at 320 k-points) on 16 vCPUs (AMD EPYC), summing to 3.3 min.", "BoltzTraP2, band interpolation and Boltzmann transport, 4 runs (9 atoms, 8 bands): from 5 s (124 irreducible k-points) to 25 s (2,101 irreducible k-points) on 4 vCPUs (AMD EPYC), summing to 44 s.", "Together these used 56 vCPU-minutes."]}}